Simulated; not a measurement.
{"material": "amorphous SiO₂/largely crystalline HfO₂ with an oxide layer of 50% Dy and 50% Ta", "family": "dipole layers between amorphous silica and largely crystalline hafnia", "design": {"dopant": "Ta", "codopant": "Dy", "share": 50}, "added_cations_1e14_per_cm2": {"Dy": 3.63, "Ta": 3.63}, "method": "Learned potentials made this structure. NEP89 quenched the two films, and PET-MAD relaxed them, and then, with every mass set to 25 u, melted the middle of the stack at 5000 K, held it at 3200 K for 4.5 ps, cooled it to 1400 K in 9 ps and then to 100 K, and relaxed it. r²SCAN in our DFT code at 500 eV (PAW, Γ point, dipole correction) then relaxed it for up to 12 steps, towards 0.12 eV/Å. Atoms tagged 0 stayed where the potentials put them, and those tagged 2 moved as one body. The undoped stacks' and crystalline oxides' values were calculated beforehand in our DFT code, with the same PAW files. A threshold shift is the vacuum step of a blank, which is the same stack with a layer of HfO₂, less this stack's. The learned potential is poor for open 4f shells, so it melted Y in place of Dy, and only the DFT relaxation tells the two apart. There Dy is trivalent, with its 4f electrons held in the core, so their levels are left out of the gap.", "check_against_measurements": "This method missed its check: for six elements, differences between mean shifts were 0.32 V off, where 0.25 was allowed and predicting no change gives 0.44. That supports a large change's direction, and not its size. The other quantities are unchecked. Measured with Dy alone, in other stacks: about −0.25 V from a 1 nm cap, of which an unknown share reached the interface (Van Elshocht et al., Journal of Vacuum Science and Technology B 27, 209, 2009).", "limits": "There is no silicon channel, gate metal or fixed charge, and the layer was put at the interface by hand. The potentials have no explicit long-range electrostatics. PET-MAD's energies favour large dipoles more than r²SCAN's do, so it probably exaggerates differences between layers. The slab's free faces can set its gap. The melt's height is fixed by an assumed volume for each oxide, which the added thickness mostly repeats.", "note": "This is one small glass. Its step scatters from glass to glass by 0.6 to 1.2 V, depending on the layer, so only the mean of many is a prediction. A state's shares are as our DFT code divides it among the atoms, and another division would give other shares.", "caution": "Some of these results are doubtful; see the notes after them.", "zero_of_the_shifts": "The blank only adds HfO₂ to HfO₂, which should shift nothing, yet its vacuum step lies 0.26 ± 0.05 V from that of the stack with no layer, for an unknown cause. So the zero of these shifts is unsure by about that much, and those from the blank were mostly more negative than the measured ones. This layer's mean shift is negative from the blank and positive from the stack with no layer, so the calculation doesn't show which way it moves a threshold.", "threshold_shift_of_all_cells_V": {"mean": -0.116, "standard_error": 0.074, "cells": 128, "mean_from_the_stack_with_no_layer": 0.149}, "r2SCAN": {"vacuum_step_hafnia_less_silica_eV": -0.851, "slab_gap_eV": 4.236, "highest_filled_state_shares": {"O": 0.95, "Si": 0.0, "Hf": 0.05, "Ta": 0.0, "Dy": 0.0}, "lowest_empty_state_shares": {"O": 0.34, "Si": 0.0, "Hf": 0.13, "Ta": 0.48, "Dy": 0.05}, "threshold_shift_V": -0.415, "largest_force_left_eV_per_angstrom": 0.09, "dopants": {"Dy": {"effective_coordination_number": 5.82, "oxygen_bond_angstrom": 2.29, "share_of_its_oxygens_on_Si": 0.27, "share_of_its_oxygens_on_Hf": 0.55}, "Ta": {"effective_coordination_number": 4.71, "oxygen_bond_angstrom": 1.917, "share_of_its_oxygens_on_Si": 0.28, "share_of_its_oxygens_on_Hf": 0.44}}, "Si_O_Si_bridges": 44, "oxygens_on_one_Si": 8, "O_O_bonds": 0}, "structure_from_the_learned_potentials": {"cell_angstrom": [10.5, 10.5, 30.0], "elements": "O O Si O O O O O O Si Si O Si Si Si O O O Si O O O Si O O O Si Si O O Si O O O Si O Si O O Si O O O O O Si O Si O Si Si O O Si Si Si O O O O O Si O O O O Si Si O O O O Hf O O Hf Hf O O Hf O O O Hf O O O O O O O O O Hf O O O Hf Hf O O Hf O Hf O O Hf O Hf O Hf O O O Hf O Hf Hf O O O O O Hf Hf O Hf Hf Hf Hf O O O O O O Hf O O O O Hf O O O O Ta Ta O Dy O O O O O O Ta Dy O O O Ta Dy O O O O Dy", "tags": "011110111000001011111011111000010110111000100010011000110110111011010101211221211111222112112222112221111222212121111222221121121111112211222222111111111111111111111111", "positions_angstrom": [[4.499, 5.243, 8.294], [1.887, 2.635, 10.11], [5.429, 4.46, 12.136], [2.874, 8.736, 12.106], [5.15, 9.837, 16.487], [5.368, 9.921, 8.124], [6.874, 4.734, 12.86], [9.522, 0.324, 10.18], [0.348, 6.245, 9.969], [0.792, 3.009, 8.945], [7.914, 2.068, 6.67], [8.447, 5.785, 8.804], [2.76, 0.124, 5.93], [0.438, 2.083, 6.16], [9.239, 6.495, 10.005], [2.792, 8.955, 5.516], [1.19, 4.365, 11.908], [9.05, 8.106, 9.843], [1.43, 5.734, 11.023], [8.875, 5.846, 11.442], [0.25, 9.019, 11.61], [0.823, 3.657, 5.775], [4.072, 8.718, 11.021], [6.073, 1.048, 10.144], [8.113, 9.469, 11.828], [8.011, 2.159, 11.46], [3.208, 2.225, 14.31], [3.788, 9.513, 8.318], [1.086, 4.467, 8.226], [6.609, 2.054, 5.665], [2.963, 7.455, 6.347], [4.458, 7.369, 10.21], [4.731, 3.863, 6.04], [5.415, 2.845, 11.96], [4.329, 5.806, 9.809], [4.02, 1.155, 5.511], [1.504, 2.754, 11.697], [1.407, 6.743, 12.346], [5.422, 9.212, 11.718], [8.201, 5.135, 7.347], [9.337, 1.757, 5.917], [6.716, 5.608, 6.778], [0.141, 1.92, 11.971], [8.079, 3.522, 7.374], [2.84, 0.066, 7.549], [6.01, 0.874, 8.54], [5.474, 5.017, 10.605], [5.057, 2.26, 6.198], [9.622, 5.495, 6.576], [9.444, 1.818, 10.836], [6.456, 1.666, 11.613], [3.342, 8.028, 7.824], [1.396, 0.926, 5.47], [5.08, 5.308, 6.765], [1.377, 8.404, 12.57], [7.815, 6.023, 12.662], [7.493, 1.018, 7.861], [7.764, 2.474, 19.105], [4.146, 5.077, 12.851], [1.676, 6.366, 6.364], [2.798, 5.497, 10.256], [6.8, 8.74, 12.429], [9.858, 2.946, 9.726], [4.261, 6.503, 5.967], [3.501, 9.72, 9.889], [8.57, 6.478, 14.023], [0.707, 5.04, 6.714], [9.367, 9.351, 10.839], [0.707, 1.94, 7.742], [2.655, 2.385, 12.773], [5.08, 1.998, 7.811], [6.359, 0.701, 12.899], [9.097, 4.62, 22.991], [5.702, 9.985, 20.849], [5.634, 1.993, 20.601], [3.845, 2.033, 24.097], [7.345, 2.034, 24.099], [6.292, 5.93, 15.613], [5.594, 5.982, 24.472], [0.431, 9.511, 15.857], [3.09, 6.559, 15.484], [10.422, 8.345, 19.942], [9.034, 10.427, 20.885], [8.944, 8.481, 18.503], [0.341, 8.756, 22.715], [9.098, 3.178, 24.521], [3.845, 8.756, 22.712], [2.128, 4.624, 20.898], [9.656, 8.133, 16.44], [3.849, 6.034, 22.513], [5.27, 2.921, 17.32], [6.927, 4.972, 18.745], [7.339, 8.755, 22.714], [9.09, 9.868, 22.998], [7.343, 6.036, 22.513], [9.091, 0.734, 24.471], [9.703, 2.946, 17.213], [0.336, 6.347, 20.281], [5.593, 9.872, 23.001], [7.35, 3.506, 22.705], [2.094, 3.175, 24.515], [0.367, 10.487, 20.12], [5.581, 4.829, 20.894], [5.586, 3.453, 19.233], [8.959, 4.938, 20.81], [0.346, 6.036, 22.512], [5.598, 4.622, 22.99], [5.594, 0.737, 24.478], [0.342, 7.279, 24.101], [0.704, 1.906, 19.737], [3.844, 7.28, 24.101], [4.646, 7.417, 17.365], [9.089, 8.424, 24.526], [5.263, 7.238, 19.926], [8.943, 4.376, 18.539], [2.151, 7.047, 19.917], [7.216, 6.218, 20.361], [0.344, 2.033, 24.095], [2.093, 5.98, 24.468], [3.848, 3.504, 22.703], [2.093, 0.733, 24.468], [0.341, 0.785, 22.512], [4.32, 8.998, 14.356], [7.269, 0.811, 20.385], [7.34, 7.28, 24.102], [0.667, 3.901, 14.781], [1.877, 3.383, 19.285], [2.093, 9.867, 22.996], [5.777, 8.715, 18.574], [3.743, 6.051, 20.355], [9.109, 6.47, 18.98], [3.543, 2.155, 19.277], [2.206, 10.127, 20.852], [2.277, 9.387, 16.613], [3.851, 0.785, 22.514], [2.093, 8.423, 24.524], [3.992, 0.581, 20.437], [1.98, 2.826, 17.279], [7.341, 0.786, 22.515], [0.346, 3.505, 22.701], [5.59, 8.427, 24.53], [2.097, 4.619, 22.99], [9.094, 5.982, 24.47], [5.596, 3.18, 24.516], [0.453, 4.788, 18.867], [6.831, 7.173, 12.108], [7.935, 6.679, 15.864], [3.733, 8.336, 15.958], [10.122, 0.844, 15.672], [4.571, 5.061, 16.562], [4.492, 1.335, 14.685], [3.462, 3.661, 15.03], [4.233, 10.122, 18.721], [1.038, 8.749, 14.102], [10.122, 10.221, 18.136], [3.883, 4.751, 18.771], [0.632, 2.552, 15.978], [3.869, 1.213, 17.117], [2.072, 1.396, 15.157], [7.162, 0.808, 15.614], [7.343, 10.257, 18.597], [5.89, 10.438, 14.647], [8.424, 1.155, 17.264], [8.733, 5.289, 16.706], [7.47, 8.134, 19.864], [7.277, 7.927, 17.246], [6.919, 8.899, 14.049], [2.323, 5.235, 13.941]]}, "structure_after_r2SCAN": {"cell_angstrom": [10.5, 10.5, 30.0], "elements": "O O Si O O O O O O Si Si O Si Si Si O O O Si O O O Si O O O Si Si O O Si O O O Si O Si O O Si O O O O O Si O Si O Si Si O O Si Si Si O O O O O Si O O O O Si Si O O O O Hf O O Hf Hf O O Hf O O O Hf O O O O O O O O O Hf O O O Hf Hf O O Hf O Hf O O Hf O Hf O Hf O O O Hf O Hf Hf O O O O O Hf Hf O Hf Hf Hf Hf O O O O O O Hf O O O O Hf O O O O Ta Ta O Dy O O O O O O Ta Dy O O O Ta Dy O O O O Dy", "tags": "011110111000001011111011111000010110111000100010011000110110111011010101211221211111222112112222112221111222212121111222221121121111112211222222111111111111111111111111", "positions_angstrom": [[4.499, 5.243, 8.294], [1.887, 2.632, 10.107], [5.403, 4.403, 12.14], [2.879, 8.668, 12.088], [5.049, 9.805, 16.475], [5.368, 9.921, 8.124], [6.849, 4.692, 12.85], [9.47, 0.297, 10.191], [0.332, 6.234, 9.971], [0.792, 3.009, 8.945], [7.914, 2.068, 6.67], [8.447, 5.785, 8.804], [2.76, 0.124, 5.93], [0.438, 2.083, 6.16], [9.224, 6.48, 10.019], [2.792, 8.955, 5.516], [1.165, 4.348, 11.896], [9.026, 8.089, 9.872], [1.411, 5.724, 11.027], [8.86, 5.807, 11.446], [0.286, 9.017, 11.572], [0.823, 3.657, 5.775], [4.085, 8.68, 11.012], [6.07, 1.026, 10.144], [8.152, 9.402, 11.915], [7.995, 2.143, 11.463], [3.184, 2.201, 14.318], [3.788, 9.513, 8.318], [1.086, 4.467, 8.226], [6.609, 2.054, 5.665], [2.963, 7.455, 6.347], [4.491, 7.343, 10.192], [4.731, 3.863, 6.04], [5.392, 2.788, 11.981], [4.322, 5.781, 9.815], [4.02, 1.155, 5.511], [1.483, 2.74, 11.691], [1.368, 6.717, 12.357], [5.43, 9.18, 11.714], [8.201, 5.135, 7.347], [9.337, 1.757, 5.917], [6.716, 5.608, 6.778], [0.128, 1.896, 11.954], [8.079, 3.522, 7.374], [2.84, 0.066, 7.549], [6.01, 0.874, 8.54], [5.443, 4.953, 10.606], [5.057, 2.26, 6.198], [9.622, 5.495, 6.576], [9.424, 1.8, 10.83], [6.448, 1.623, 11.627], [3.342, 8.028, 7.824], [1.396, 0.926, 5.47], [5.08, 5.308, 6.765], [1.376, 8.377, 12.558], [7.787, 5.982, 12.655], [7.493, 1.018, 7.861], [7.708, 2.418, 19.104], [4.12, 5.022, 12.851], [1.676, 6.366, 6.364], [2.786, 5.506, 10.266], [6.794, 8.695, 12.446], [9.851, 2.924, 9.718], [4.261, 6.503, 5.967], [3.506, 9.693, 9.891], [8.52, 6.443, 14.021], [0.707, 5.04, 6.714], [9.363, 9.327, 10.867], [0.707, 1.94, 7.742], [2.616, 2.372, 12.787], [5.08, 1.998, 7.811], [6.362, 0.637, 12.899], [9.03, 4.546, 22.985], [5.627, 9.929, 20.834], [5.562, 1.932, 20.588], [3.778, 1.959, 24.09], [7.278, 1.96, 24.092], [6.215, 5.903, 15.611], [5.527, 5.908, 24.465], [0.352, 9.479, 15.838], [3.037, 6.523, 15.467], [10.361, 8.303, 19.922], [8.963, 10.357, 20.868], [8.866, 8.444, 18.504], [0.274, 8.683, 22.709], [9.031, 3.104, 24.514], [3.778, 8.682, 22.706], [2.088, 4.536, 20.898], [9.56, 8.123, 16.419], [3.782, 5.96, 22.507], [5.209, 2.883, 17.316], [6.866, 4.922, 18.745], [7.272, 8.681, 22.707], [9.022, 9.795, 22.992], [7.276, 5.962, 22.507], [9.023, 0.66, 24.464], [9.643, 2.932, 17.186], [0.253, 6.308, 20.289], [5.526, 9.798, 22.995], [7.282, 3.432, 22.698], [2.027, 3.102, 24.508], [0.298, 10.44, 20.121], [5.518, 4.764, 20.89], [5.529, 3.402, 19.231], [8.899, 4.884, 20.804], [0.278, 5.963, 22.505], [5.53, 4.548, 22.983], [5.526, 0.663, 24.471], [0.275, 7.205, 24.095], [0.637, 1.859, 19.721], [3.776, 7.206, 24.095], [4.557, 7.392, 17.37], [9.022, 8.35, 24.519], [5.197, 7.172, 19.922], [8.883, 4.342, 18.528], [2.08, 6.982, 19.965], [7.151, 6.17, 20.358], [0.276, 1.959, 24.089], [2.026, 5.906, 24.461], [3.78, 3.43, 22.697], [2.026, 0.66, 24.462], [0.274, 0.711, 22.506], [4.246, 8.969, 14.349], [7.202, 0.755, 20.38], [7.272, 7.206, 24.096], [0.634, 3.855, 14.744], [1.803, 3.341, 19.27], [2.026, 9.794, 22.99], [5.697, 8.672, 18.592], [3.678, 5.985, 20.364], [9.02, 6.434, 19.0], [3.468, 2.112, 19.267], [2.135, 10.08, 20.846], [2.171, 9.319, 16.624], [3.784, 0.711, 22.508], [2.026, 8.349, 24.518], [3.918, 0.535, 20.425], [1.918, 2.82, 17.269], [7.273, 0.712, 22.508], [0.278, 3.432, 22.695], [5.523, 8.353, 24.524], [2.03, 4.546, 22.983], [9.026, 5.908, 24.463], [5.529, 3.106, 24.51], [0.386, 4.764, 18.873], [6.813, 7.134, 12.089], [7.853, 6.665, 15.853], [3.649, 8.307, 15.956], [10.083, 0.822, 15.658], [4.497, 5.04, 16.582], [4.475, 1.314, 14.656], [3.431, 3.633, 15.046], [4.162, 10.095, 18.708], [1.014, 8.738, 14.084], [10.046, 10.191, 18.121], [3.825, 4.708, 18.766], [0.58, 2.525, 15.961], [3.8, 1.206, 17.114], [2.066, 1.37, 15.19], [7.113, 0.701, 15.636], [7.266, 10.22, 18.59], [5.827, 10.378, 14.65], [8.382, 1.114, 17.27], [8.672, 5.297, 16.713], [7.394, 8.096, 19.865], [7.194, 7.878, 17.258], [6.853, 8.819, 14.073], [2.29, 5.182, 13.933]]}, "notes_on_the_results": {"known_limit": "Where our DFT code holds a lanthanide's 4f shell in the core, it uses pslibrary's PAW files with an added f projector. That projector was set by agreement with VASP, so a repeat in VASP isn't wholly independent. "}, "run_times": ["melt and quench of 2 cells with the learned potential PET-MAD, 64 runs (168 atoms): 2,017 to 6,355 s each on 4 vCPUs (AMD EPYC, Intel Xeon).", "r²SCAN relaxation in our DFT code, 128 runs (168 atoms): 111 to 1,017 s each on 16 vCPUs (AMD EPYC, Intel Xeon).", "HSE06 single point in our DFT code, 4 runs (168 atoms): 610 to 1,222 s each on 16 vCPUs (AMD EPYC, Intel Xeon)."]}